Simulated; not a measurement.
{"fragment": "Al(N(CH3)2)(iPr-amd)", "formula": "AlC10H23N3", "abbreviations": {"iPr-amd": "N,N'-diisopropylacetamidinate, C8H17N2"}, "face": "NiAl(110)", "about": "Part of a network of reactions for the thermal atomic layer deposition of NiAl on itself. The slab was cut from the crystal at rev-vdW-DF2's lattice (a = 2.881 Å), and is 6.2 Å thick, with its lowest 50% of atoms held and Al and Ni outermost. In rev-vdW-DF2 it had the lowest surface energy of 8 endings of 5 low-index faces that aren't polar, each in its smallest cell, at chemical potentials midway between those of the film's equilibria with its two neighbouring solids. In rev-vdW-DF2's tests of this slab with Cl, CO and an adatom, a finer k-mesh than the energies' moved an energy of adsorption by up to 0.02 eV (1.2%), a wider cell (where the site was the same) by 0.01 eV (1.1%), and more held layers by 0.04 eV (2.9%), where the percentages are of those energies' mean size.", "method": "Plane-wave PAW DFT. rev-vdW-DF2 made the structures and vibrations, from starts that learned potentials proposed, and r²SCAN+rVV10, optB88-vdW and RPBE are single points on those structures. optB88-vdW is close kin to rev-vdW-DF2, so their agreement shows little, and RPBE has no dispersion, so it binds large fragments too weakly. A star marks what is adsorbed. Each fragment is alone in its cell on a clean face, where a film that grows is crowded and rough. Energies are electronic, with no zero-point energy unless they say so. The slab is Al56Ni56, with its lowest 56 atoms held, in a cell of 1.64 nm² by 25 Å, with a dipole correction. Its k-mesh is 2×2 shifted for structures and 3×3 for energies, which are extrapolated from a Gaussian smearing of 0.2 eV. Each energy had a search for lower electronic states. rev-vdW-DF2's also tested for a magnet, and the other methods have spin only where it found one. Free molecules and solids were relaxed in rev-vdW-DF2 too, in cells and meshes of their own, and each method has one cutoff for them and the slab. Atoms count as bonded within 1.22 times the sum of their covalent radii plus 0.1 Å, and hollows of different stacking aren't told apart. Wavenumbers are with the slab held still, so by the reduced mass the stretch of a bond to one of its atoms is too low, by up to about half where that atom is much the lighter.", "search": "The learned potential PET-MAD relaxed 112 starts, which were made by docking it at random sites. It then tried 96 changes to the lowest. Another learned potential relaxed 144 more starts. DFT relaxed 4 of the proposed structures.", "known_errors": ["Against 9 binding energies of H, O and small molecules on Ru, Rh and Ir, derived from measurements, the mean absolute error was 0.33 eV (29% of the mean size) in rev-vdW-DF2, 0.49 (43%) in r²SCAN+rVV10, 0.33 (29%) in optB88-vdW and 0.29 (25%) in RPBE. In rev-vdW-DF2, all of them were too strong. RPBE's error is mostly that of NH₃ and two alkanes, which it binds too weakly or not at all. In rev-vdW-DF2, 7 differences between them of over 0.2 eV (0.61 on average) were 25% off, and 100% had the right sign. So rev-vdW-DF2 missed our pass mark (0.2 eV and 25%, with differences under 50% off and 85% right in sign). Trends between faces are barely tested. No measured case had a halogen, a precursor or a large ligand, or was on Mo or a compound.", "In all 26 whole reactions that were checked against tabulated enthalpies (of metal halides, carbonyls and RuO₄), all four methods put the way from the gaseous precursor to the film too far uphill, by a mean 1.6 to 1.9 eV a molecule (47% to 57% of the mean size). Their spread doesn't show this error, and how it's shared among the steps is unknown.", "A random 75 early fragments were searched again, about three times as hard and from another seed. In rev-vdW-DF2 that found a state over 0.1 eV lower (3% of a mean formation energy) in 6 of them, by at most 0.8 eV. The larger ones among them had had about 50 to 65 starts on PET-MAD, where later ones have 112."], "formation_energy_eV": {"reaction": "Al(solid) + 10 CH4(g) + 3 NH3(g) → Al(N(CH3)2)(iPr-amd)* + 13 H2(g)", "rev-vdW-DF2": 5.05, "r²SCAN+rVV10": 5.97, "optB88-vdW": 4.59, "RPBE": 9.1, "range": "4.51 eV, 73% of their mean size (1.38 eV without RPBE)", "signs": "agree"}, "in_rev-vdW-DF2": {"bonded": "Al to 2 Al and 1 Ni; N to 1 Al", "bonds_to_the_slab_Å": {"Al1–Ni(s)": [2.37], "Al1–Al(s)": [2.86, 3.05], "N33–Al(s)": [2.05]}, "own_bonds_Å": {"Al1–C6": 2.37, "C2–C6": 1.5, "Al1–N7": 1.96, "C6–N7": 1.34, "N7–C8": 1.46, "C8–C10": 1.53, "C8–C14": 1.53, "Al1–N18": 1.95, "C6–N18": 1.34, "N18–C19": 1.46, "C19–C21": 1.53, "C19–C25": 1.53, "Al1–N33": 1.96, "C29–N33": 1.48, "N33–C34": 1.48}, "bader_charge_e": 0.36, "bader_charges_e": {"Al1": 2.16, "C2": 0.02, "C6": 0.96, "N7": -1.34, "C8": 0.38, "C10": 0.02, "C14": 0.02, "N18": -1.36, "C19": 0.37, "C21": 0.01, "C25": 0.03, "C29": 0.3, "N33": -1.48, "C34": 0.29}, "work_function_eV": {"clean": 4.87, "with_it": 3.66}, "d_band_centre_of_the_bonded_atoms_when_clean_eV": -1.54, "largest_move_of_a_slab_atom_Å": 0.3, "poses_and_their_eV_above_it_on_the_structures_mesh": [["Al to 2 Al and 1 Ni; N to 1 Al", 0.0], ["Al to 1 Al and 1 Ni; N to 1 Al", 0.09]], "structure_Å": "Al1 0.00 0.00 2.10; C2 -1.41 1.69 5.29; H3 -0.65 2.27 5.83; H4 -2.20 2.38 4.98; H5 -1.84 0.95 5.97; C6 -0.82 1.02 4.08; N7 -1.21 -0.18 3.62; C8 -2.34 -0.92 4.18; H9 -2.26 -0.90 5.29; C10 -2.27 -2.39 3.75; H11 -2.31 -2.46 2.65; H12 -1.35 -2.87 4.10; H13 -3.13 -2.94 4.15; C14 -3.69 -0.31 3.78; H15 -3.82 -0.38 2.69; H16 -3.76 0.76 4.06; H17 -4.52 -0.84 4.26; N18 0.15 1.53 3.30; C19 0.85 2.80 3.46; H20 1.43 2.89 2.53; C21 -0.07 4.02 3.53; H22 -0.57 4.13 4.50; H23 0.52 4.94 3.36; H24 -0.84 3.98 2.74; C25 1.87 2.79 4.61; H26 2.57 1.95 4.52; H27 1.39 2.74 5.59; H28 2.46 3.72 4.58; C29 1.32 -2.44 3.00; H30 2.20 -3.10 2.91; H31 0.47 -2.97 2.55; H32 1.10 -2.28 4.07; N33 1.57 -1.15 2.32; C34 2.70 -0.50 3.01; H35 2.89 0.50 2.57; H36 3.62 -1.10 2.90; H37 2.48 -0.38 4.08; Al(s) -0.64 2.08 -0.03; Al(s) 1.78 -1.32 0.29; Ni(s) -0.61 -0.39 -0.15"}, "run_times": ["a search for a fragment's poses with the learned potential PET-MAD (149 atoms): 1,382 s on 16 vCPUs (AMD EPYC).", "relaxations with a learned potential, and not DFT (149 atoms): 44 s on one shared H100.", "rev-vdW-DF2 relaxation of a slab, 5 runs (112 to 149 atoms): 39 to 499 s each on 16 vCPUs (AMD EPYC).", "rev-vdW-DF2 single point on a slab, with a search for lower electronic states, 3 runs (112 to 149 atoms): 30 to 517 s each on 16 vCPUs (AMD EPYC).", "r²SCAN+rVV10 single point on a slab, with a search for lower electronic states, 2 runs (112 to 149 atoms): 181 to 388 s each on 16 vCPUs (AMD EPYC, Intel Xeon).", "optB88-vdW single point on a slab, with a search for lower electronic states, 2 runs (112 to 149 atoms): 49 to 130 s each on 16 vCPUs (AMD EPYC, Intel Xeon).", "RPBE single point on a slab, with a search for lower electronic states, 2 runs (112 to 149 atoms): 39 to 107 s each on 16 vCPUs (AMD EPYC).", "rev-vdW-DF2 force constants of an adsorbate by finite differences in the DFT code, 7 runs (149 atoms): 740 to 1,771 s each on 16 vCPUs (AMD EPYC, Intel Xeon)."]}